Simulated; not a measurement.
{"formula": "Ti2Ga3", "space_group": "P4/m", "property": "plasma frequency and Fermi velocity", "method": {"name": "r²SCAN", "program": "The DFT code and BoltzTraP2 26.3.1", "known_error": "In our tests on 28 metals, its plasma frequencies missed the measured ones by 13% in the median and were mostly too high, most of all in the magnets Fe and FeSn, at 1.7 and 2.6 times the measured."}, "notes": ["BoltzTraP2 interpolated the bands from 496 irreducible k-points. The sums over the Fermi surface are at 300 K, without spin–orbit coupling. The plasma frequency is Drude's, unscreened. All electrons are taken to have one mean free path λ, which isn't calculated. Correlations that make electrons heavier are left out."], "caution": "The crystal's structure or ground state is in some doubt; see the notes after the results.", "values": {"plasma_frequency_eV": 3.59, "rms_fermi_velocity_1e5_m_per_s": 3.87, "resistivity_times_mean_free_path_1e-16_ohm_m2": 15.8, "lowest_plasma_frequency_eV": 2.93, "highest_plasma_frequency_eV": 3.88, "resistivity_times_mean_free_path_along_best_axis_1e-16_ohm_m2": 14.5, "resistivity_times_mean_free_path_along_worst_axis_1e-16_ohm_m2": 19.4}, "structure": {"cell": {"a": 6.238, "c": 3.978}, "sites": [["Ti", "4j", 0.1962, 0.3728, 0], ["Ga", "1a", 0, 0, 0], ["Ga", "1d", 0.5, 0.5, 0.5], ["Ga", "4k", 0.1041, 0.6826, 0.5]], "relaxed_in": "r²SCAN", "starting_structure": "a measured one from the Crystallography Open Database"}, "ground_state": {"method": "r²SCAN", "program": "dft", "energy_above_hull_meV_per_atom": 0, "magnetic_order": "none"}, "notes_on_the_results": {"notes": ["The plasma frequency is 3.88 eV in the ab plane and 2.93 along c, with a root mean square of 3.59.", "The resistivity times λ is 14.5 × 10⁻¹⁶ Ω m² in the ab plane and 19.4 along c, with a harmonic mean of 15.8.", "The remaining notes are on the crystal's structure and ground state.", "Learned potentials relaxed some other structures of this formula and put them higher, and DFT didn't calculate them, so one may still be lower."]}, "run_times": {"this_property": ["r²SCAN single point with band energies (10 atoms, 300 k-points, bands at 80 k-points): 11 s on 4 vCPUs (AMD EPYC).", "r²SCAN single point with band energies, 4 runs (10 atoms, 300 k-points): from 6 s (bands at 204 k-points) to 20 s (bands at 320 k-points) on 16 vCPUs, summing to 48 s.", "BoltzTraP2, band interpolation and Boltzmann transport, 3 runs (10 atoms, 5 bands): from 4 s (80 irreducible k-points) to 5 s (496 irreducible k-points) on 4 vCPUs (AMD EPYC), summing to 13 s.", "Together these used 14 vCPU-minutes."]}}